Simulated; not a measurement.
{"formula": "Ba2TiS4", "space_group": "Pnma", "property": "electric field gradients and quadrupole couplings", "method": {"name": "r²SCAN+rVV10", "program": "dft", "known_error": "In our tests on 74 crystals, 83 quadrupole couplings of various elements lay typically 10% from the measured ones, and within 25% four times in five, though small ones can be far off."}, "notes": ["The gradients are for atoms at rest. Vzz is the tensor's principal value of largest size. A coupling is the size of eQVzz/h, for the isotope's tabulated quadrupole moment Q (Stone, IAEA, INDC(NDS)-0833, 2021). A site's number counts its element's sites in the structure's order.", "The remaining notes are on the crystal's structure and ground state.", "The gap in r²SCAN+rVV10 is typically 20 to 30% too narrow, by our tests."], "caution": "Some of these results are doubtful; see the notes after them.", "values": {"sites": {"Ba1": {"Vzz_1e21_V_per_m2": 7.09, "asymmetry": 0.8, "isotope": "137Ba", "quadrupole_coupling_size_MHz": 40.4, "highest_NQR_line_MHz": 22.3}, "Ba2": {"Vzz_1e21_V_per_m2": 6.49, "asymmetry": 0.79, "isotope": "137Ba", "quadrupole_coupling_size_MHz": 37.0, "highest_NQR_line_MHz": 20.4}, "Ti": {"Vzz_1e21_V_per_m2": -1.72, "asymmetry": 0.12, "Vzz_axis": "towards a neighbouring S", "isotope": "49Ti", "quadrupole_coupling_size_MHz": 10.3, "highest_NQR_line_MHz": 2.2}, "S1": {"Vzz_1e21_V_per_m2": -1.84, "asymmetry": 0.17, "isotope": "33S", "quadrupole_coupling_size_MHz": 3.08, "highest_NQR_line_MHz": 1.55}, "S2": {"Vzz_1e21_V_per_m2": -1.18, "asymmetry": 0.38, "isotope": "33S", "quadrupole_coupling_size_MHz": 1.98, "highest_NQR_line_MHz": 1.01}, "S3": {"Vzz_1e21_V_per_m2": -2.09, "asymmetry": 0.2, "isotope": "33S", "quadrupole_coupling_size_MHz": 3.51, "highest_NQR_line_MHz": 1.76}}}, "structure": {"cell": {"a": 9.083, "b": 6.815, "c": 12.329}, "sites": [["Ba", "4c", 0.0246, 0.25, 0.1734], ["Ba", "4c", 0.367, 0.25, 0.9168], ["Ti", "4c", 0.2721, 0.25, 0.5737], ["S", "4c", 0.0187, 0.25, 0.9067], ["S", "4c", 0.1927, 0.25, 0.4009], ["S", "8d", 0.1672, 0.5096, 0.6503]], "relaxed_in": "r²SCAN+rVV10", "starting_structure": "a measured one from the Crystallography Open Database"}, "ground_state": {"method": "r²SCAN+rVV10", "program": "dft", "energy_above_hull_meV_per_atom": 0, "magnetic_order": "none"}, "notes_on_the_results": {"notes": ["Among the atoms of Ti, Vzz lies along 2 different directions.", "Where the asymmetry is near 1, Vzz's sign and axis say little.", "The remaining notes are on the crystal's structure and ground state.", "Learned potentials relaxed some other structures of this formula and put them higher, and DFT didn't calculate them, so one may still be lower."]}, "run_times": {"this_property": ["r²SCAN+rVV10 single point with electric field gradients (28 atoms, 48 k-points): 22 s on 16 vCPUs (AMD EPYC)."]}}